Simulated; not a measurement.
{"formula": "NiMoO(PO4)2", "space_group": "Pnma", "property": "electric field gradients and quadrupole couplings", "method": {"name": "r²SCAN+U (U = 2.4 eV on Ni and 2.7 eV on Mo)", "program": "our DFT code", "known_error": "In our tests on 74 crystals, none a known magnet or with a U, 83 quadrupole couplings lay typically 10% from the measured ones, but small ones can be far off, and in four salts with nearly degenerate d orbitals Fe's Mössbauer splittings were mostly 1.6 to 3 times too large."}, "notes": ["The gradients are for atoms at rest. Vzz is the tensor's principal value of largest size. A coupling is the size of eQVzz/h, for the isotope's tabulated quadrupole moment Q (Stone, IAEA, INDC(NDS)-0833, 2021). A site's number counts its element's sites in the structure's order.", "The gradient at Ni is less sure than the known error says. In our repeats of gradients over 0.3 × 10²¹ V/m² that passed our other checks, our DFT code's and VASP's sizes differed by over a quarter at 17 of 48 sites of Ni and 12 of 44 of Ir, against 4% of all others.", "The gradients are those of the magnetic state, whose order, uneven filling of the orbitals or slight distortion can give a site a gradient or an asymmetry that the structure's symmetry forbids. Where it makes a site's atoms differ, the largest is given. An NQR line leaves out the hyperfine field of that order, which would split it.", "The remaining notes are on the crystal's structure and ground state.", "In our tests on oxides of divalent Mn or Ni, the gap in r²SCAN with a U was mostly too narrow, by up to 1.8 eV.", "r²SCAN+U can choose the wrong magnetic order, or give one to a crystal that really has none."], "caution": "Some of these results are doubtful; see the notes after them.", "structure": {"cell": {"a": 13.839, "b": 6.343, "c": 7.721}, "sites": [["Ni", "4a", 0, 0, 0], ["Mo", "4c", 0.1291, 0.25, 0.3582], ["P", "4c", 0.3232, 0.25, 0.3691], ["P", "4c", 0.439, 0.25, 0.8444], ["O", "4c", 0.0255, 0.25, 0.5321], ["O", "4c", 0.0644, 0.25, 0.1632], ["O", "4c", 0.2411, 0.25, 0.5145], ["O", "4c", 0.2452, 0.25, 0.2157], ["O", "4c", 0.4692, 0.25, 0.6562], ["O", "8d", 0.1234, 0.555, 0.3824], ["O", "8d", 0.1201, 0.5486, 0.8684]], "relaxed_in": "r²SCAN+U (U = 2.4 eV on Ni and 2.7 eV on Mo)", "starting_structure": "a calculated one from the Materials Project"}, "values": {"sites": {"Ni": {"Vzz_1e21_V_per_m2": 10.3, "asymmetry": 0.79, "isotope": "61Ni", "quadrupole_coupling_size_MHz": 40.5, "highest_NQR_line_MHz": 22.3}, "Mo": {"Vzz_1e21_V_per_m2": -14.3, "asymmetry": 0.26, "isotope": "95Mo", "quadrupole_coupling_size_MHz": 7.58, "highest_NQR_line_MHz": 2.24}, "P1": {"Vzz_1e21_V_per_m2": 5.08, "asymmetry": 0.72}, "P2": {"Vzz_1e21_V_per_m2": -1.84, "asymmetry": 0.52}, "O1": {"Vzz_1e21_V_per_m2": 10.7, "asymmetry": 0.11, "Vzz_axis": "towards a neighbouring P", "isotope": "17O", "quadrupole_coupling_size_MHz": 6.62, "highest_NQR_line_MHz": 1.98}, "O2": {"Vzz_1e21_V_per_m2": -5.3, "asymmetry": 0.29, "Vzz_axis": "at 45° to its shortest bond (to Mo)", "isotope": "17O", "quadrupole_coupling_size_MHz": 3.28, "highest_NQR_line_MHz": 0.968}, "O3": {"Vzz_1e21_V_per_m2": 5.19, "asymmetry": 0.53, "Vzz_axis": "at 23° to its shortest bond (to P)", "isotope": "17O", "quadrupole_coupling_size_MHz": 3.22, "highest_NQR_line_MHz": 0.919}, "O4": {"Vzz_1e21_V_per_m2": 5.62, "asymmetry": 0.29, "Vzz_axis": "at 36° to its shortest bond (to P)", "isotope": "17O", "quadrupole_coupling_size_MHz": 3.48, "highest_NQR_line_MHz": 1.03}, "O5": {"Vzz_1e21_V_per_m2": 8.89, "asymmetry": 0.85, "Vzz_axis": "towards a neighbouring P", "isotope": "17O", "quadrupole_coupling_size_MHz": 5.5, "highest_NQR_line_MHz": 1.49}, "O6": {"Vzz_1e21_V_per_m2": 10.1, "asymmetry": 0.27, "Vzz_axis": "at 12° to its shortest bond (to P)", "isotope": "17O", "quadrupole_coupling_size_MHz": 6.28, "highest_NQR_line_MHz": 1.86}, "O7": {"Vzz_1e21_V_per_m2": 8.47, "asymmetry": 0.39, "Vzz_axis": "at 15° to its shortest bond (to P)", "isotope": "17O", "quadrupole_coupling_size_MHz": 5.24, "highest_NQR_line_MHz": 1.53}}}, "ground_state": {"method": "r²SCAN+U", "program": "our DFT code", "energy_above_hull_meV_per_atom": 66, "magnetic_order": "ferromagnetic", "kind_of_order_is_decided_in_this_method": false}, "notes_on_the_results": {"notes": ["By Löwdin's projections, O1's p orbital along the axis of Vzz holds 1.53 electrons, and the two across it 1.77 each on average; O5's p orbital along the axis of Vzz holds 1.58 electrons, and the two across it 1.79 each on average; O6's p orbital along the axis of Vzz holds 1.52 electrons, and the two across it 1.74 each on average. These counts move charge from anions to cations, so they compare only between sites with like neighbours, and to about 0.03 electron. In our tests such counts followed large changes of a gradient, but not always those of about 10%.", "Where the asymmetry is near 1, Vzz's sign and axis say little.", "The remaining notes are on the crystal's structure and ground state.", "The magnetic order is undecided, since the lowest states are too close to rank with confidence."]}, "run_times": {"this_property": ["Our DFT code, r²SCAN+U single point with electric field gradients (52 atoms, 72 k-points, spin-polarised): 2.0 min on 16 vCPUs (AMD EPYC).", "Our DFT code, r²SCAN+U single point (52 atoms, 72 k-points, spin-polarised): 2.6 min on 16 vCPUs (AMD EPYC).", "Together these used 74 vCPU-minutes."]}}